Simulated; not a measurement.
{"formula": "FePd3", "space_group": "Pm-3m", "property": "optical response and colour of a metal", "method": {"name": "r²SCAN", "program": "dft", "known_error": "In our tests on 21 metals, its reflectance near 633 nm missed the measured one by 4 percentage points in the median, but by 19 to 28 in copper, TiN and AuAl₂, and in an earlier test by 38 in VN."}, "notes": ["The spectrum is that of independent particles, without local fields or spin–orbit coupling. The free electrons' damping isn't calculated, but taken as 0.1 eV. The transitions between bands are smeared by 0.1 eV, and their lifetimes, which would smooth peaks and dips, are left out.", "A reflectance is a flat surface's at normal incidence, and the colour is that of its mirror reflection in daylight. They and ε are means over polarisations. The film is free-standing and has that mean ε, and the sunlight is AM1.5G. The sphere is far smaller than the wavelength, and a value for a range is a mean over photon energy.", "These are the figures of the magnetic order that is given, and can change much with that order. The plasma energy and colour can be far off if the moments are false.", "The lowest plasmon is taken as the first energy at which ε₁ rises through zero with an ε₂ under 2, or under 5 if that zero is sharp.", "The remaining notes are on the crystal's structure and ground state.", "r²SCAN puts the magnetic metals Cr, Fe and Co too low in energy beside many of their compounds, so one that has been made can seem unstable, most of all where that element is among its competing phases.", "r²SCAN can give a metal moments that are too large, or that the real one lacks, and can choose the wrong order."], "values": {"unscreened_plasma_energy_of_free_electrons_eV": 5.62, "lowest_plasmon_eV": null, "interband_onset_eV": null, "reflectance_percent": {"450 nm": 65, "550 nm": 67, "633 nm": 68, "650 nm": 68}, "permittivity_at_633_nm": {"ε1": -12, "ε2": 32}, "interband_ε2": {"0.5 eV": 45, "0.75 eV": 37, "1 eV": 45, "1.25 eV": 45, "1.5 eV": 34, "2 eV": 30, "3 eV": 14, "5 eV": 5.1}, "plasmonic_quality_−ε1/ε2_at_633_nm": 0.37, "colour_CIELAB": {"L*": 86, "a*": 0, "b*": 2, "C*": 2}, "sunlight_absorbed_by_an_opaque_piece_percent": 32, "daylight_through_a_10_nm_film_percent": 16, "absorption_of_a_small_sphere_in_water_um2_per_um3": {"400 to 700 nm": 12, "700 to 1350 nm": 3.6}, "mean_interband_ε2_from_800_to_2500_nm": 41}, "structure": {"cell": {"a": 3.861}, "sites": [["Fe", "1a", 0, 0, 0], ["Pd", "3c", 0, 0.5, 0.5]], "relaxed_in": "r²SCAN", "starting_structure": "a calculated one from the Materials Project"}, "ground_state": {"method": "r²SCAN", "program": "dft", "energy_above_hull_meV_per_atom": 2, "magnetic_order": "ferromagnetic"}, "notes_on_the_results": {"notes": ["The DFT code found the electrons' ground state again for the spectrum, with its own PAW datasets, at the structure that an earlier build had relaxed. The spectrum's ε₁ includes, at each photon energy, the part from the empty bands above those that are summed, and from the atoms' cores where their datasets allow that.", "The mean ε₁ first rises through zero at 7.84 eV, but with an ε₂ of 2.1 that is too damped to count as a plasmon. With such a loss a zero counts only if its width is under a fifth of its energy, and this one's is 4.02 eV. The mean ε has no plasmon up to 24 eV.", "Up to 8 eV, the mean ε₂ of the transitions between bands has a local peak of 43 at 1.2 eV. It is already over 1 at 0.3 eV, the lowest energy that is looked at, so no onset is given.", "The absorption of a small sphere of it in water has no strong, clear peak between 0.5 and 5 eV, but rises to 105 μm² per μm³ by 5 eV. The sphere's plasmon needs ε₁ near −3.5 and a small ε₂."]}, "run_times": {"this_property": ["r²SCAN single point with independent-particle optics (4 atoms, 3,456 k-points, 39 empty bands, k·p interpolation between the k-points, spin-polarised): 37 s on 16 vCPUs (Intel Xeon)."]}}